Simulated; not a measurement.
{"formula": "Pr(SO4)(OH)", "space_group": "P2_1/c", "property": "effective masses", "method": {"name": "r²SCAN without spin–orbit coupling or phonons, as the bare bands' conductivity masses, averaged over each edge's carriers at 300 K", "program": "Our DFT code and BoltzTraP2 26.3.1"}, "notes": ["A carrier's mass is the harmonic mean over directions.", "The distance to the next band is the least at one k-point, among the states within 0.1 eV of the edge.", "Real 4f levels, which are left out, can lie within the gap, and then take the place of a band edge.", "Coordinates of k are in the reciprocal axes of the conventional cell.", "The remaining notes are on the crystal's structure and ground state.", "Pr is calculated as trivalent, with its 4f electrons held in the core, so their moment and levels are left out. Its PAW file is pslibrary's, regenerated with an added f projector that was set by agreement with VASP.", "Pr's filled 4f level can really lie above the anions' bands, and narrow the gap greatly.", "The gap in r²SCAN is usually too narrow, unless a real 4f level lies inside it."], "caution": "Some of these results are doubtful; see the notes after them.", "structure": {"cell": {"a": 4.52, "b": 12.578, "c": 7.091, "beta": 111.38}, "sites": [["Pr", "4e", 0.1636, 0.0653, 0.3017], ["H", "4e", 0.2096, 0.6542, 0.972], ["S", "4e", 0.4031, 0.1448, 0.8857], ["O", "4e", 0.198, 0.0688, 0.9482], ["O", "4e", 0.2254, 0.2438, 0.816], ["O", "4e", 0.2368, 0.586, 0.0402], ["O", "4e", 0.3055, 0.6653, 0.441], ["O", "4e", 0.4696, 0.0953, 0.7162]], "relaxed_in": "r²SCAN", "starting_structure": "a measured one from the Crystallography Open Database"}, "values": {"electron_mass_mₑ": 2.5, "electron_masses_by_direction_mₑ": {"at 15° from the normal to the ab plane": 1.4, "at 15° from a": 2.4, "along b": 11}, "electron_density_of_states_mass_mₑ": 2.7, "effective_density_of_conduction_states_at_300_K_per_cm3": 1.1e+20, "conduction_bottom_at": "Γ", "distance_to_the_next_conduction_band_eV": 0.0, "hole_mass_mₑ": 3.4, "hole_masses_by_direction_mₑ": {"at 4° from [10−1]": 1.7, "at 22° from the normal to the bc plane": 3.9, "along b": 42}, "hole_density_of_states_mass_mₑ": 6.3, "effective_density_of_valence_states_at_300_K_per_cm3": 3.9e+20, "valence_top_at": "zone-boundary point k = (0.5, 0.5, −0.5)", "distance_to_the_next_valence_band_eV": 0.0}, "ground_state": {"method": "r²SCAN", "program": "our DFT code", "energy_above_hull_meV_per_atom": 0, "magnetic_order_without_4f_moments": "none"}, "notes_on_the_results": {"notes": ["Two bands meet at the valence top."], "on_the_method": {"known_error": "We have no test on bands as narrow as its holes', whose masses depend strongly on the functional, and whose real carriers often hop as small polarons."}}, "run_times": {"this_property": ["Our DFT code, r²SCAN single point with band energies, 5 runs (32 atoms, 24 k-points): from 13 s (bands at 54 k-points) to 27 s (bands at 288 k-points) on 16 vCPUs (AMD EPYC), summing to 1.8 min.", "Our DFT code, r²SCAN single point with band energies (32 atoms, 24 k-points, bands at 1 k-point): 14 s on 4 vCPUs (AMD EPYC).", "BoltzTraP2, band interpolation and Boltzmann transport (32 atoms, 14 bands, 558 irreducible k-points): 8 s on 4 vCPUs (AMD EPYC).", "Together these used 30 vCPU-minutes."]}}